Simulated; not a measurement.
{"formula": "HfZr2C3", "space_group": "C2/m", "property": "surface energy and work function", "of": {"face": "(1 0 -1)", "termination": "HfZr2C3, with HfZr2C3 at 2.34 Å beneath it as cut"}, "method": {"name": "r²SCAN on a slab", "program": "dft", "known_error": "In our r²SCAN tests, work functions were 0.2 eV too low on average and up to 0.7 (37 faces of 16 crystals), and five elements' mean surface energies within 21% of measurement; compounds' are untested."}, "notes": ["The surface stress is rough: in our test on one face of a metal, it went from 0.8 to 1.9 N/m with the mesh and the thickness.", "The cut breaks 12.1 Zr–C (2.34 to 2.36 Å) and 6.1 Hf–C (2.33 Å) bonds per nm², for the two new faces together.", "The slab is bare and stoichiometric. A learned potential (PET-OMat) chose its cut and starting positions, from which r²SCAN relaxed it. A reconstruction may have been missed, and no other thickness was tried.", "The values leave out spin–orbit coupling."], "structure": {"cell": {"a": 5.742, "b": 9.943, "c": 5.743, "beta": 109.49}, "sites": [["Hf", "4g", 0, 0.3333, 0], ["Zr", "2a", 0, 0, 0], ["Zr", "2d", 0, 0.5, 0.5], ["Zr", "4h", 0, 0.1666, 0.5], ["C", "4i", 0.2528, 0, 0.7525], ["C", "8j", 0.2499, 0.3323, 0.7526]], "relaxed_in": "r²SCAN", "starting_structure": "a calculated one from the Alexandria database", "slab": {"atoms": 60, "thickness_A": 11.7, "surface_cell": {"a": 6.63, "b": 9.94, "gamma": 90.0}}}, "values": {"surface_energy_J_per_m2": 1.77, "work_function_eV": 4.07, "tensile_surface_stress_averaged_over_directions_N_per_m": 3.0, "outer_atoms_move_out_from_slab_middle_A": {"C": -0.02, "Zr": -0.07, "Hf": -0.11}}, "ground_state": {"method": "r²SCAN", "program": "dft", "energy_above_hull_meV_per_atom": 3, "magnetic_order": "none"}, "run_times": {"this_property": ["The learned potential PET-OMat, first guess at the structure, which DFT may not use (12 atoms): 9 s on 4 vCPUs (Intel Xeon).", "The learned potential PET-OMat, screening and relaxations of candidate slabs, 3 runs (at most 112 atoms): from 27 s (1 face) to 2.8 min (17 faces) on 16 vCPUs, summing to 3.8 min.", "r²SCAN relaxation in a fixed cell, 3 runs (cell with vacuum): from 32 s (36 atoms, 49 k-points, 5 steps) to 68 s (60 atoms, 24 k-points, 4 steps) on 16 vCPUs, summing to 2.6 min.", "r²SCAN single point, 6 runs: from 37 s (12 atoms, 1,400 k-points) to 96 s (60 atoms, 48 k-points, cell with vacuum) on 16 vCPUs, summing to 6.1 min.", "Together these used 3.4 vCPU-hours.", "These runs were for 3 cuts of its faces together."]}}